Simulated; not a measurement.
{"title": "Diffusion of Ga through Hf, by vacancies", "series": ["Ga in elemental metals, on the host's site", "Guests in Hf, on the host's site"], "method": "Plane-wave PAW DFT in our DFT code, in a neutral periodic cell of the ideal crystal, of fixed size, at 0 K, with no zero-point energy or spin–orbit coupling. The learned potential PET-MAD-S 1.6 proposed starting structures, and gives none of the values. r²SCAN relaxed them with quicker settings: a 2×2×2 k-mesh, a smearing of 0.2 eV, coarser grids, larger cores for a host's late metals, and plane waves that fade out around 390 eV. r²SCAN's energies are single points at those structures, on a 5×5×5 mesh (interpolated from a coarser one) with that cutoff at 390 eV and a search for lower electronic and magnetic states, and are extrapolated from a smearing of 0.1 eV to none. PBEsol, RPBE and optB86b-vdW gave single points on the coarse mesh, with spin only where r²SCAN has moments and with those structures stretched to each one's own lattice, and take r²SCAN's correction for the mesh.", "search": "The potential found 9 forms and tried 55 paths between them. r²SCAN then made 10 relaxations, screened the saddles that could matter by single points, and made 8 climbing-image elastic bands, from bent starts. No saddle's vibrations were calculated. The search allows one vacancy, within 5.7 Å of the guest, and at most one host atom on a wrong site, so it leaves out clusters of vacancies. This is diffusion through the perfect lattice, while in a real film grain boundaries are often much faster.", "definitions": "The migration barrier is the highest saddle of the lowest path found on which the guest can travel without end, over the defect's lowest form. The pair has to travel as a whole, so the vacancy must also get round the guest, or leave it and come back. A binding energy is positive where the two attract. The activation energies are the highest saddle over the lone guest on its site, with and without the cost of making the vacancy, and hold at low temperature while few guests are paired. But where a vacancy costs less than the binding energy, most guests on these sites are paired in equilibrium, so the one with equilibrium vacancies counts from the pair, and equals the migration barrier. Clusters aren't allowed for. A guest that prefers another sort of site has to pay that difference too. A removed host atom joins the host. A relaxation volume is by how much the defect would swell the crystal at a fixed shape (which the bulk modulus also assumes), and directions are on the conventional cell's three axes.", "known_errors": "Against measurements, the main method's activation energies were 7% off on average (0.23 eV, and at worst 32% too low, for Pt in Pt) for self-diffusion in 9 metals, and 6% off on average (0.22 eV, and at worst 17% too high, for Al in Zr) for 14 solutes in Ni, W, Ti and Zr. Differences between guests in one host were off by 0.28 eV, which is 74% of their mean size, and 10 of the 11 over 0.3 eV had the right sign. That misses our mark for the differences. The barrier wasn't checked apart from the other terms. In tests, a final mesh 1.6 times as dense moved 9 barriers by 0.01 eV on average (0.4% of their size, and 0.03 eV at most), and 21 vacancies' formation energies by 0.03 eV on average (1.4% of their size, and 0.13 eV at most). Cells of twice the size moved 14 barriers by 0.09 eV on average (3.0% of their size, and 0.39 eV at most), and 12 vacancies' formation energies by 0.07 eV on average (2.3% of their size, and 0.29 eV at most). VASP in our DFT code's place moved 7 barriers by 0.01 eV on average (0.3% of their size, and 0.02 eV at most), and 4 vacancies' formation energies by 0.01 eV on average (0.3% of their size, and 0.02 eV at most). The search can miss a lower path or form. Of 53 routes that a test searched again, twice as hard and with other potentials, 4 ended with a saddle or a resting form over 0.1 eV lower, and 2 with one that much higher, by up to 23% of the barrier. Binding energies are less sure in proportion. The denser mesh moved 7 of them by 0.03 eV on average (9% of their size, and 0.06 eV at most), and the larger cells moved 10 by 0.04 eV (10%, and 0.14 eV at most).", "host": {"name": "Hf", "structure": "hexagonal close-packed", "space_group": "P6_3/mmc (194)", "r²SCAN lattice constants, Å": [3.199, 3.199, 5.047], "r²SCAN bulk modulus, GPa": 110, "supercell": "96 sites, at least 12.79 Å from their images"}, "values": {"migration barrier, eV": {"r²SCAN": 0.9, "PBEsol": 0.81, "RPBE": 0.82, "optB86b-vdW": 0.8}, "vacancy's formation energy, eV": {"r²SCAN": 2.52, "PBEsol": 2.35, "RPBE": 2.24, "optB86b-vdW": 2.32}, "activation energy with equilibrium vacancies, eV": {"r²SCAN": 3.36, "PBEsol": 3.14, "RPBE": 3.02, "optB86b-vdW": 3.09}, "binding energy of the lowest pair, eV": {"r²SCAN": 0.06, "PBEsol": 0.03, "RPBE": 0.05, "optB86b-vdW": 0.04}, "activation energy at a fixed concentration of vacancies, eV": {"r²SCAN": 0.84, "PBEsol": 0.78, "RPBE": 0.77, "optB86b-vdW": 0.76}, "r²SCAN binding energy of a pair 5.5 Å apart, partly with the quicker settings, eV": -0.04, "the path's highest hop that moves the guest": {"in which": "the guest moves 3.27 Å", "its top over the lowest pair, eV": {"r²SCAN": 0.82, "PBEsol": 0.81, "RPBE": 0.69, "optB86b-vdW": 0.74}}, "directions": "That barrier is for travel within the (0 0 1) plane or any equivalent. A vacancy that goes further than 5.7 Å from the guest wasn't tried, and might open more directions at that barrier.", "migration barrier in all three dimensions (an upper bound), eV": {"r²SCAN": 1.04, "PBEsol": 0.97, "RPBE": 0.84, "optB86b-vdW": 0.9}, "agreement": "r²SCAN, PBEsol, RPBE and optB86b-vdW put the migration barrier from 0.80 to 0.90 eV, a spread of 11% of r²SCAN's value."}, "rates": {"about": "Each is log₁₀ of a rate in s⁻¹, as ν exp(−E/kT) with that functional's energy. ν is 1.6 THz, the frequency in a sine-shaped well of the limiting hop's r²SCAN height, length and mass. That leaves out the entropy and the number of equivalent hops, which can add two or more decades, and an error of 0.1 eV is 0.75 decades at 400 °C.", "one pair's passages over the highest saddle": {"100 °C": {"r²SCAN": 0.0, "PBEsol": 1.3, "RPBE": 1.1, "optB86b-vdW": 1.4}, "400 °C": {"r²SCAN": 5.4, "PBEsol": 6.2, "RPBE": 6.1, "optB86b-vdW": 6.2}, "800 °C": {"r²SCAN": 8.0, "PBEsol": 8.4, "RPBE": 8.4, "optB86b-vdW": 8.4}}, "one guest atom's, with equilibrium vacancies": {"100 °C": {"r²SCAN": -33.2, "PBEsol": -30.1, "RPBE": -28.5, "optB86b-vdW": -29.5}, "400 °C": {"r²SCAN": -12.9, "PBEsol": -11.3, "RPBE": -10.4, "optB86b-vdW": -10.9}, "800 °C": {"r²SCAN": -3.6, "PBEsol": -2.5, "RPBE": -1.9, "optB86b-vdW": -2.3}}}, "the lowest form, in r²SCAN": {"form": "The guest is on a site of Hf, 0.01 Å from its centre. Empty site: Hf (3.1 Å from the guest).", "guest's nearest atoms' distances, Å": {"Hf": [3.03, 3.05, 3.05, 3.08, 3.08, 3.1, 3.1, 3.15, 3.15, 3.18, 3.18]}, "guest's moment, μB": 0.0, "relaxation volume, Å³": -16.1, "atoms around the guest (x y z from it, Å)": "Hf 1.58 -0.91 -2.41; Hf -1.48 -0.97 2.49; Hf 0.10 1.76 2.49; Hf -1.56 -0.91 -2.49; Hf 0.01 1.81 -2.49; Hf 1.51 -2.70 0.10; Hf 3.10 0.04 0.10; Hf -3.15 0.02 0.03; Hf -1.59 2.72 0.03; Hf -1.57 -2.77 -0.01; Hf 1.61 2.75 -0.01"}, "the highest saddle, in r²SCAN": {"on a hop in which": "an atom of Hf moves 2.96 Å", "that atom's nearest atoms' distances, Å": {"Ga": [2.8], "Hf": [2.92, 2.92, 3.05, 3.32, 3.35, 3.57, 3.61]}, "guest's nearest atoms' distances, Å": {"Hf": [2.8, 2.97, 2.98, 2.99, 3.01, 3.03, 3.06, 3.14, 3.15, 3.15, 3.41]}, "guest's moment, μB": 0.0, "relaxation volume, Å³": -17.0, "atoms around the guest (x y z from it, Å)": "Hf 2.42 -0.45 1.33; Hf -1.39 -0.98 -2.44; Hf -1.24 -0.96 2.53; Hf -2.99 -0.01 0.08; Hf 0.17 1.76 -2.43; Hf 1.77 -0.93 -2.27; Hf -1.43 2.70 0.09; Hf -1.39 -2.81 0.06; Hf 0.29 1.77 2.59; Hf 1.77 2.60 0.10; Hf 1.72 -2.95 0.01"}, "path": {"about": "Energies here are r²SCAN's with the quicker settings, over form A, which is the lowest with the final ones. These hops can be repeated without end, and each round advances the guest by 2.77 Å along [1 2 0] on average.", "forms": {"A": {"energy, eV": 0.0, "form": "The guest is on a site of Hf, 0.01 Å from its centre. Empty site: Hf (3.1 Å from the guest)."}, "B": {"energy, eV": 0.04, "form": "The guest is on a site of Hf, 0.05 Å from its centre. Empty site: Hf (3.2 Å from the guest)."}}, "hops": [{"from": "A", "to": "B", "in which": "an atom of Hf moves 2.96 Å", "top, eV": 0.88}, {"from": "B", "to": "B", "in which": "the guest moves 3.27 Å", "top, eV": 0.84}, {"from": "B", "to": "B", "in which": "an atom of Hf moves 2.92 Å", "top, eV": 0.61}, {"from": "B", "to": "A", "in which": "an atom of Hf moves 2.96 Å", "top, eV": 0.88}]}, "run_times": ["r²SCAN relaxation of the perfect supercell, in our DFT code (96 atoms): 105 s on 16 vCPUs (AMD EPYC).", "r²SCAN single points at the full cutoff, on the fine mesh with a search for lower electronic states, and on the coarse mesh, in our DFT code, 2 runs (95 to 96 atoms): 1,105 to 1,167 s each on 32 vCPUs (AMD EPYC).", "single points in PBEsol, RPBE, optB86b-vdW, in our DFT code, 2 runs (95 to 96 atoms): 333 to 343 s each on 8 vCPUs (AMD EPYC).", "relaxations of a reference crystal or molecule in each functional, in our DFT code, 4 runs (2 to 8 atoms): 8 to 217 s each on 8 vCPUs (AMD EPYC, Intel Xeon).", "a search for forms and paths with the learned potential PET-MAD-S 1.6, which only proposes structures (95 atoms): 249 s on 8 vCPUs (Intel Xeon).", "a stretch of the search for the lowest path, which is many r²SCAN relaxations and elastic bands, in our DFT code (95 atoms): 279 s on one H100.", "r²SCAN single points at the full cutoff, on the fine mesh with a search for lower electronic states, and on the coarse mesh, in our DFT code, 8 runs (95 to 96 atoms): 52 to 118 s each on one H100.", "single points in PBEsol, RPBE, optB86b-vdW, in our DFT code, 2 runs (95 to 96 atoms): 21 to 125 s each on one H100.", "a search for single sites' forms with the learned potential PET-MAD-S 1.6, which only proposes structures, 2 runs (95 to 96 atoms): 50 to 109 s each on 4 vCPUs (AMD EPYC).", "r²SCAN relaxations of one site, in our DFT code, 2 runs (95 to 96 atoms): 364 to 369 s each on 8 vCPUs (AMD EPYC, AMD EPYC 9755)."]}